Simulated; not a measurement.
{"formula": "Sr4Au3In", "space_group": "Pmm2", "property": "optical response and colour of a metal", "method": {"name": "r²SCAN", "program": "dft", "known_error": "In our tests on 21 metals, its reflectance near 633 nm missed the measured one by 4 percentage points in the median, but by 19 to 28 in copper, TiN and AuAl₂, and in an earlier test by 38 in VN."}, "notes": ["The spectrum is that of independent particles, without local fields or spin–orbit coupling. The free electrons' damping isn't calculated, but taken as 0.1 eV. The transitions between bands are smeared by 0.1 eV, and their lifetimes, which would smooth peaks and dips, are left out.", "A reflectance is a flat surface's at normal incidence, and the colour is that of its mirror reflection in daylight. They and ε are means over polarisations. The film is free-standing and has that mean ε, and the sunlight is AM1.5G. The sphere is far smaller than the wavelength, and a value for a range is a mean over photon energy. The dip is the lowest clear local minimum from 390 to 750 nm, and its place is only rough.", "r²SCAN puts the filled d bands of Au too high, so any transitions from them begin too low, in a true metal by some tenths of an eV.", "The lowest plasmon is taken as the first energy at which ε₁ rises through zero with an ε₂ under 2, or under 5 if that zero is sharp. The strongest peak of energy loss can lie far higher."], "values": {"unscreened_plasma_energy_of_free_electrons_eV": 3.23, "least_unscreened_plasma_energy_over_polarisations_eV": 2.43, "polarisation_of_plasmon_and_onset": "along b", "lowest_plasmon_eV": 2.51, "interband_onset_eV": null, "width_of_clear_window_above_plasmon_eV": 0.0, "reflectance_percent": {"450 nm": 38, "550 nm": 52, "633 nm": 58, "650 nm": 60}, "permittivity_at_633_nm": {"ε1": -5.8, "ε2": 7.5}, "dip_in_reflectance": {"wavelength_nm": 410, "reflectance_percent": 32}, "interband_ε2": {"0.5 eV": 71, "0.75 eV": 44, "1 eV": 29, "1.25 eV": 18, "1.5 eV": 13, "2 eV": 7.3, "3 eV": 5.5, "5 eV": 4.2}, "plasmonic_quality_−ε1/ε2_at_633_nm": 0.77, "colour_CIELAB": {"L*": 77, "a*": 0, "b*": 17, "C*": 17}, "sunlight_absorbed_by_an_opaque_piece_percent": 40, "daylight_through_a_10_nm_film_percent": 52, "width_of_hyperbolic_range_eV": 0.0, "absorption_of_a_small_sphere_in_water_um2_per_um3": {"400 to 700 nm": 39, "700 to 1350 nm": 7.2}, "mean_interband_ε2_from_800_to_2500_nm": 32}, "structure": {"cell": {"a": 4.324, "b": 4.835, "c": 11.839}, "sites": [["Sr", "1a", 0, 0, 0], ["Sr", "1b", 0, 0.5, 0.2935], ["Sr", "1c", 0.5, 0, 0.5056], ["Sr", "1d", 0.5, 0.5, 0.7747], ["Au", "1a", 0, 0, 0.7164], ["Au", "1b", 0, 0.5, 0.5677], ["Au", "1c", 0.5, 0, 0.2164], ["In", "1d", 0.5, 0.5, 0.0753]], "relaxed_in": "r²SCAN", "starting_structure": "a calculated one from the Alexandria database"}, "ground_state": {"method": "r²SCAN", "program": "dft", "energy_above_hull_meV_per_atom": 41, "magnetic_order": "none"}, "notes_on_the_results": {"notes": ["The free electrons' plasma energy is 3.23 eV (3.2 along a, 3.9 along b and 2.4 along c). The plasmon is given for light polarised along b, where the crystal conducts best. With the transitions between bands, the lowest plasmon lies at 2.51 eV, where that polarisation's ε₁ rises through zero and ε₂, with the free electrons' part, is 4.2. With such a loss a zero counts only if its width is under a fifth of its energy, and this one's width is 0.48 eV. By axis, the lowest plasmons are: 7.96 eV (a zero at 3.35 eV is too damped) along a, 2.51 eV along b and none under 8 eV (a zero at 0.26 eV is too damped) along c.", "Up to 8 eV, the mean ε₂ of the transitions between bands has local peaks of 5.9 at 3.1 eV and 4.7 at 4.6 eV. For light polarised along b, the ε₂ of the transitions between bands is already over 1 at 0.3 eV, the lowest energy that is looked at, so no onset is given. It is over 1 at the plasmon, so no clear window, in which it would stay under 1, opens there.", "At 633 nm, by axis, ε is −3.9 + 7.5i along a, −4.6 + 6.0i along b and −8.8 + 8.9i along c. Depending on the polarisation, it reflects 51% along a, 56% along b and 66% along c, a contrast of 15 points.", "Between 0.5 and 5 eV, a small sphere of it in water absorbs with its most prominent peak at 3.95 eV, where its cross-section for each volume is 70 μm² per μm³ and ε is −1.4 + 3.7i for the polarisation that absorbs most. The sphere's plasmon needs ε₁ near −3.5 and a small ε₂.", "From 2.52 eV to 6.06 eV, ε₁ is negative for one polarisation and positive for another, and that is the widest of several such stretches. But to count as hyperbolic it has to be larger in size than ε₂ in both, and no such range is 0.05 eV wide. Within that stretch it comes nearest at 2.68 eV, where ε is −1.4 + 4.9i along a, 2.9 + 6.3i along b and −2.1 + 4.3i along c."]}, "run_times": {"this_property": ["r²SCAN single point with independent-particle optics (8 atoms, 240 k-points, 120-point k-mesh for the optics, 144 bands, k·p interpolation between the k-points): 1.7 min on 4 vCPUs (AMD EPYC)."]}}